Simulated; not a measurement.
{"formula": "AgGaO2", "space_group": "Pna2_1", "property": "Bader charges", "method": {"name": "r²SCAN, with Bader's analysis of the density", "program": "our DFT code", "known_error": "In our tests on over 100 crystals, our DFT code's and VASP's mean charges of an element differed by 0.01 e in the median, and by about 0.3 e at most, in perchlorates, where our DFT code's match a calculation with all the electrons."}, "notes": ["A Bader charge is not an oxidation state: in a salt it's usually smaller, and in an alloy it also counts how the atoms share the space.", "Our own script averages the atoms' charges, and gives any maximum of the density on a bond between two like atoms of a non-metal or metalloid to those atoms.", "The remaining notes are on the crystal's structure and ground state.", "A real form can lie above another if it is made at high pressure or temperature. DFT can also misrank two forms, as r²SCAN puts rutile above anatase, and hcp Co above bcc.", "r²SCAN puts Cu's and Ag's filled d levels too high, so such a compound's gap is typically 0.8 to 1.5 eV too narrow, and can close."], "caution": "The crystal's structure or ground state is in some doubt; see the notes after the results.", "structure": {"cell": {"a": 5.532, "b": 7.162, "c": 5.502}, "sites": [["Ag", "4a", 0.0474, 0.1288, 0], ["Ga", "4a", 0.0622, 0.6243, 0.0039], ["O", "4a", 0.0396, 0.5815, 0.3334], ["O", "4a", 0.1177, 0.1672, 0.4269]], "relaxed_in": "r²SCAN", "starting_structure": "a measured one from the Crystallography Open Database"}, "values": {"mean_charges_e": {"Ag": 0.62, "Ga": 1.94, "O": -1.28}, "mean_basin_volumes_Å3": {"Ag": 19.2, "Ga": 8.6, "O": 13.4}}, "ground_state": {"method": "r²SCAN", "program": "our DFT code", "energy_above_hull_meV_per_atom": 89, "magnetic_order": "none"}, "notes_on_the_results": {"notes": ["The remaining notes are on the crystal's structure and ground state.", "The crystal lies 89 meV per atom above another structure of this formula, one from the Materials Project in space group P6_3/mmc."]}, "run_times": {"this_property": ["Our DFT code, r²SCAN single point with Bader charges (16 atoms, 200 k-points): 29 s on 4 vCPUs (AMD EPYC)."]}}